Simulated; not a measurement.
{"material": "amorphous SiO₂/largely crystalline HfO₂ with an oxide layer of 75% Al and 25% Eu", "family": "dipole layers between amorphous silica and largely crystalline hafnia", "design": {"dopant": "Eu", "codopant": "Al", "share": 75}, "added_cations_1e14_per_cm2": {"Al": 5.44, "Eu": 1.81}, "method": "Learned potentials made this structure. NEP89 quenched the two films, and PET-MAD relaxed them, and then, with every mass set to 25 u, melted the middle of the stack at 5000 K, held it at 3200 K for 4.5 ps, cooled it to 1400 K in 9 ps and then to 100 K, and relaxed it. r²SCAN in VASP at 420 eV (PAW, Γ point, dipole correction) then relaxed it for up to 12 steps, towards 0.12 eV/Å. Atoms tagged 0 stayed where the potentials put them, and those tagged 2 moved as one body. A threshold shift is the vacuum step of a blank, which is the same stack with a layer of HfO₂, less this stack's. The learned potential is poor for open 4f shells, so it melted Y in place of Eu, and only the DFT relaxation tells the two apart. There Eu is trivalent, with its 4f electrons held in the core, so their levels are left out of the gap. Our DFT code has no PAW file of Eu, Gd or Yb with 4f in the core, so VASP calculated these cells. The undoped ones are our DFT code's.", "check_against_measurements": "This method missed its check: for six elements, differences between mean shifts were 0.32 V off, where 0.25 was allowed and predicting no change gives 0.44. That supports a large change's direction, and not its size. The other quantities are unchecked. Measured with Al alone, in other stacks: +40 mV for each 10¹⁴/cm² (Suarez-Segovia et al., IEEE Electron Device Letters), and +0.12 V for 0.56 nm of its oxide (Zheng et al., IEEE Transactions on Electron Devices, 2022). No measured shift was compared for Eu.", "limits": "There is no silicon channel, gate metal or fixed charge, and the layer was put at the interface by hand. The potentials have no explicit long-range electrostatics. PET-MAD's energies favour large dipoles more than r²SCAN's do, so it probably exaggerates differences between layers. The slab's free faces can set its gap. The melt's height is fixed by an assumed volume for each oxide, which the added thickness mostly repeats.", "note": "This is one small glass. Its step scatters from glass to glass by 0.6 to 1.2 V, depending on the layer, so only the mean of many is a prediction. A state's shares are of its weight inside VASP's PAW spheres, and another division would give other shares.", "zero_of_the_shifts": "The blank only adds HfO₂ to HfO₂, which should shift nothing, yet its vacuum step lies 0.26 ± 0.05 V from that of the stack with no layer, for an unknown cause. So the zero of these shifts is unsure by about that much, and those from the blank were mostly more negative than the measured ones.", "threshold_shift_of_all_cells_V": {"mean": 0.061, "standard_error": 0.088, "cells": 125, "mean_from_the_stack_with_no_layer": 0.329}, "r2SCAN": {"vacuum_step_hafnia_less_silica_eV": -0.6, "slab_gap_eV": 3.847, "highest_filled_state_shares": {"O": 0.91, "Si": 0.0, "Hf": 0.08, "Eu": 0.01, "Al": 0.0}, "lowest_empty_state_shares": {"O": 0.15, "Si": 0.0, "Hf": 0.85, "Eu": 0.0, "Al": 0.0}, "threshold_shift_V": -0.96, "largest_force_left_eV_per_angstrom": 0.07, "dopants": {"Al": {"effective_coordination_number": 4.11, "oxygen_bond_angstrom": 1.79, "share_of_its_oxygens_on_Si": 0.21, "share_of_its_oxygens_on_Hf": 0.68}, "Eu": {"effective_coordination_number": 4.25, "oxygen_bond_angstrom": 2.244, "share_of_its_oxygens_on_Si": 0.14, "share_of_its_oxygens_on_Hf": 0.71}}, "Si_O_Si_bridges": 44, "oxygens_on_one_Si": 7, "O_O_bonds": 0}, "structure_from_the_learned_potentials": {"cell_angstrom": [10.5, 10.5, 29.0], "elements": "O O Si O O O O Si Si O O Si O O O Si O O Si Si Si O O Si O O O Si O O Si Si O O O O O Si Si O O O Si Si O O Si O O Si O O O O O O O O O Si O Si Si O O O O Si Si O O Si O Hf O Hf O Hf Hf O O Hf Hf O O O O Hf O O O O O O O Hf O Hf O Hf O Hf O O Hf O O Hf O O O Hf O Hf O O O O O Hf O O O Hf O O O O Hf Hf O Hf Hf Hf O O O Hf O O O O O Hf Eu O Al Al O O O O Al O Al O O O Al Al O O Eu O", "tags": "01110100010100111001001000001100110001001010111011101010000110101111011111221112112122221122211211111212211122222222111112111212122112122221122211111111111111111111", "positions_angstrom": [[2.293, 9.936, 7.327], [7.706, 0.81, 10.415], [5.235, 7.882, 12.112], [2.523, 5.526, 10.848], [10.026, 10.475, 7.532], [0.144, 5.082, 12.101], [7.614, 9.796, 6.224], [3.198, 8.731, 6.733], [0.568, 2.601, 8.8], [4.182, 1.367, 12.736], [9.346, 1.275, 5.436], [4.184, 0.04, 11.803], [1.461, 1.271, 8.808], [9.196, 4.045, 5.567], [5.981, 3.133, 12.321], [6.303, 6.514, 9.884], [9.139, 7.542, 12.746], [6.15, 9.936, 8.379], [1.002, 10.329, 8.227], [6.85, 4.212, 11.501], [3.392, 6.002, 7.609], [3.493, 7.612, 7.886], [7.863, 5.098, 12.459], [0.441, 7.893, 5.933], [5.853, 1.203, 6.418], [0.282, 7.858, 7.574], [1.754, 5.787, 7.676], [6.083, 5.442, 6.875], [7.792, 6.842, 10.49], [5.033, 0.321, 10.491], [0.398, 6.431, 8.385], [9.341, 2.633, 6.356], [5.816, 5.206, 10.742], [3.748, 3.164, 10.779], [2.081, 8.043, 5.661], [0.166, 2.857, 7.258], [4.703, 9.292, 6.251], [2.965, 4.27, 9.897], [6.062, 10.117, 6.763], [10.09, 9.16, 5.352], [3.729, 3.911, 13.333], [6.029, 2.026, 8.878], [2.538, 7.464, 13.317], [9.2, 10.286, 6.127], [0.956, 9.376, 9.606], [1.504, 3.742, 9.424], [1.272, 9.349, 11.183], [9.614, 5.577, 7.789], [9.268, 2.422, 12.22], [4.36, 2.942, 12.278], [9.802, 2.241, 9.674], [6.267, 6.156, 8.318], [6.578, 7.338, 12.793], [4.55, 5.86, 6.408], [2.734, 9.975, 11.43], [10.116, 6.56, 5.421], [7.469, 5.895, 6.102], [5.995, 3.833, 6.879], [8.076, 2.392, 7.336], [6.309, 0.593, 9.566], [5.01, 9.417, 12.636], [9.087, 5.544, 6.212], [8.639, 2.157, 10.757], [3.85, 4.76, 8.579], [1.491, 7.669, 11.89], [1.997, 6.147, 14.0], [5.352, 7.723, 10.476], [1.052, 6.074, 11.278], [6.465, 2.39, 7.361], [7.731, 3.464, 10.406], [0.29, 6.58, 9.949], [7.935, 6.717, 12.135], [4.175, 6.441, 19.228], [8.065, 3.323, 19.148], [4.504, 0.55, 21.639], [7.996, 1.811, 23.218], [0.988, 3.652, 14.195], [0.849, 8.868, 19.296], [2.916, 5.545, 17.786], [6.242, 2.962, 23.647], [8.078, 9.573, 17.747], [7.906, 0.048, 19.481], [9.742, 4.397, 22.116], [9.856, 3.806, 19.919], [4.503, 5.799, 21.634], [9.749, 0.521, 23.592], [0.992, 0.555, 21.635], [4.498, 7.059, 23.215], [4.358, 2.398, 17.773], [0.231, 1.493, 15.762], [9.751, 8.212, 23.645], [7.999, 8.527, 21.832], [4.5, 8.526, 21.827], [9.709, 9.702, 20.043], [7.71, 5.359, 18.723], [4.496, 1.811, 23.218], [5.955, 4.132, 19.86], [2.825, 0.898, 17.49], [9.079, 3.733, 14.701], [4.568, 8.44, 19.373], [1.016, 10.167, 17.773], [0.993, 1.812, 23.217], [0.732, 5.117, 17.179], [0.992, 3.279, 21.825], [0.995, 7.062, 23.212], [6.612, 1.723, 19.482], [2.573, 8.76, 14.19], [0.266, 3.407, 16.07], [6.252, 0.521, 23.59], [4.495, 3.273, 21.823], [2.745, 5.77, 23.577], [9.748, 9.649, 22.119], [7.991, 5.805, 21.635], [2.744, 4.392, 22.113], [7.993, 3.278, 21.827], [0.987, 5.802, 21.632], [2.846, 1.471, 19.626], [2.627, 4.154, 19.799], [6.088, 7.52, 18.148], [9.22, 9.44, 13.394], [2.694, 8.975, 20.062], [2.746, 8.209, 23.643], [4.969, 5.009, 17.367], [4.736, 2.392, 19.759], [7.585, 10.398, 13.345], [6.246, 5.77, 23.591], [0.026, 7.208, 18.79], [6.246, 8.211, 23.649], [9.585, 0.241, 16.688], [6.251, 9.645, 22.121], [8.004, 0.554, 21.636], [1.249, 2.769, 19.645], [9.4, 5.971, 17.748], [6.244, 4.396, 22.118], [7.954, 1.26, 15.907], [9.743, 2.963, 23.645], [2.746, 0.52, 23.586], [7.997, 7.059, 23.219], [2.745, 2.961, 23.643], [6.178, 9.535, 20.026], [6.086, 9.048, 15.748], [0.998, 8.529, 21.821], [9.742, 5.771, 23.587], [2.749, 9.645, 22.118], [3.877, 8.817, 15.931], [9.04, 1.504, 18.63], [9.965, 3.778, 13.131], [7.167, 8.257, 16.933], [3.718, 0.554, 15.775], [3.997, 9.765, 17.992], [3.976, 7.073, 12.672], [8.777, 3.703, 17.164], [7.844, 3.018, 15.731], [0.14, 9.985, 12.087], [2.5, 4.532, 14.318], [1.416, 2.561, 17.708], [6.093, 3.02, 15.516], [2.826, 7.272, 17.065], [5.878, 5.751, 18.709], [4.714, 3.552, 16.435], [8.396, 7.055, 16.547], [3.078, 4.211, 15.983], [6.17, 0.536, 14.779], [9.66, 9.411, 15.274]]}, "structure_after_r2SCAN": {"cell_angstrom": [10.5, 10.5, 29.0], "elements": "O O Si O O O O Si Si O O Si O O O Si O O Si Si Si O O Si O O O Si O O Si Si O O O O O Si Si O O O Si Si O O Si O O Si O O O O O O O O O Si O Si Si O O O O Si Si O O Si O Hf O Hf O Hf Hf O O Hf Hf O O O O Hf O O O O O O O Hf O Hf O Hf O Hf O O Hf O O Hf O O O Hf O Hf O O O O O Hf O O O Hf O O O O Hf Hf O Hf Hf Hf O O O Hf O O O O O Hf Eu O Al Al O O O O Al O Al O O O Al Al O O Eu O", "tags": "01110100010100111001001000001100110001001010111011101010000110101111011111221112112122221122211211111212211122222222111112111212122112122221122211111111111111111111", "positions_angstrom": [[2.293, 9.936, 7.327], [7.711, 0.791, 10.382], [5.194, 7.866, 12.116], [2.486, 5.51, 10.847], [10.026, 10.475, 7.532], [0.044, 5.06, 12.059], [7.614, 9.796, 6.224], [3.198, 8.731, 6.733], [0.568, 2.601, 8.8], [4.151, 1.342, 12.721], [9.346, 1.275, 5.436], [4.144, 0.024, 11.772], [1.461, 1.271, 8.808], [9.196, 4.045, 5.567], [5.88, 3.192, 12.385], [6.285, 6.518, 9.888], [9.11, 7.518, 12.787], [6.15, 9.936, 8.379], [1.002, 10.329, 8.227], [6.789, 4.199, 11.514], [3.392, 6.002, 7.609], [3.493, 7.612, 7.886], [7.839, 5.078, 12.449], [0.441, 7.893, 5.933], [5.853, 1.203, 6.418], [0.282, 7.858, 7.574], [1.754, 5.787, 7.676], [6.083, 5.442, 6.875], [7.769, 6.847, 10.504], [5.027, 0.321, 10.488], [0.398, 6.431, 8.385], [9.341, 2.633, 6.356], [5.789, 5.209, 10.737], [3.729, 3.158, 10.778], [2.081, 8.043, 5.661], [0.166, 2.857, 7.258], [4.703, 9.292, 6.251], [2.954, 4.269, 9.895], [6.062, 10.117, 6.763], [10.09, 9.16, 5.352], [3.513, 3.825, 13.348], [6.029, 2.026, 8.878], [2.452, 7.447, 13.258], [9.2, 10.286, 6.127], [0.932, 9.369, 9.588], [1.506, 3.742, 9.402], [1.236, 9.327, 11.168], [9.614, 5.577, 7.789], [9.187, 2.416, 12.224], [4.266, 2.939, 12.307], [9.791, 2.282, 9.68], [6.267, 6.156, 8.318], [6.53, 7.301, 12.79], [4.55, 5.86, 6.408], [2.703, 9.96, 11.388], [10.116, 6.56, 5.421], [7.469, 5.895, 6.102], [5.995, 3.833, 6.879], [8.076, 2.392, 7.336], [6.301, 0.589, 9.562], [4.972, 9.412, 12.623], [9.087, 5.544, 6.212], [8.611, 2.15, 10.747], [3.85, 4.76, 8.579], [1.455, 7.654, 11.821], [1.889, 6.114, 13.877], [5.316, 7.716, 10.476], [1.0, 6.038, 11.275], [6.465, 2.39, 7.361], [7.648, 3.426, 10.42], [0.263, 6.561, 9.939], [7.909, 6.71, 12.149], [3.821, 6.499, 19.185], [7.7, 3.374, 19.153], [4.13, 0.604, 21.594], [7.622, 1.866, 23.173], [0.726, 3.692, 14.221], [0.475, 8.885, 19.353], [2.599, 5.549, 17.76], [5.868, 3.017, 23.602], [7.755, 9.644, 17.717], [7.533, 0.114, 19.448], [9.368, 4.451, 22.07], [9.491, 3.886, 19.891], [4.13, 5.853, 21.588], [9.375, 0.575, 23.547], [0.619, 0.609, 21.589], [4.124, 7.113, 23.17], [3.999, 2.404, 17.767], [0.025, 1.51, 15.834], [9.378, 8.266, 23.6], [7.626, 8.582, 21.786], [4.127, 8.58, 21.781], [9.317, 9.738, 20.018], [7.358, 5.38, 18.685], [4.123, 1.866, 23.173], [5.593, 4.188, 19.847], [2.428, 0.935, 17.486], [8.817, 3.743, 14.678], [4.21, 8.488, 19.373], [0.648, 10.204, 17.856], [0.62, 1.866, 23.171], [0.418, 5.145, 17.156], [0.619, 3.333, 21.78], [0.622, 7.116, 23.166], [6.239, 1.784, 19.462], [2.387, 8.77, 14.079], [-0.032, 3.44, 16.086], [5.879, 0.575, 23.544], [4.122, 3.327, 21.778], [2.372, 5.824, 23.532], [9.375, 9.703, 22.073], [7.618, 5.859, 21.589], [2.371, 4.446, 22.067], [7.62, 3.332, 21.782], [0.614, 5.857, 21.586], [2.478, 1.526, 19.644], [2.29, 4.175, 19.795], [5.741, 7.574, 18.114], [9.223, 9.411, 13.431], [2.338, 9.01, 20.046], [2.372, 8.264, 23.598], [4.648, 5.012, 17.371], [4.349, 2.445, 19.743], [7.581, 10.316, 13.271], [5.873, 5.824, 23.546], [-0.314, 7.236, 18.788], [5.872, 8.265, 23.603], [9.334, 0.268, 16.714], [5.878, 9.699, 22.075], [7.63, 0.608, 21.591], [0.889, 2.797, 19.658], [9.09, 5.972, 17.763], [5.871, 4.45, 22.072], [7.759, 1.303, 15.838], [9.37, 3.017, 23.6], [2.372, 0.574, 23.54], [7.624, 7.113, 23.174], [2.371, 3.015, 23.598], [5.825, 9.581, 19.992], [5.859, 9.078, 15.712], [0.625, 8.583, 21.776], [9.369, 5.825, 23.542], [2.376, 9.699, 22.073], [3.613, 8.853, 15.933], [8.686, 1.566, 18.636], [9.758, 3.83, 13.137], [6.884, 8.288, 16.942], [3.257, 0.582, 15.782], [3.628, 9.815, 18.011], [3.926, 7.078, 12.68], [8.489, 3.739, 17.154], [7.571, 3.063, 15.724], [0.107, 9.948, 12.081], [2.273, 4.491, 14.308], [1.079, 2.64, 17.739], [5.821, 3.04, 15.551], [2.499, 7.235, 16.972], [5.536, 5.8, 18.688], [4.417, 3.545, 16.449], [8.107, 7.079, 16.578], [2.791, 4.205, 15.977], [6.057, 0.504, 14.636], [9.51, 9.42, 15.332]]}, "run_times": ["melt and quench of 2 cells with the learned potential PET-MAD, 64 runs (164 atoms): 3,118 to 6,490 s each on 4 vCPUs (AMD EPYC).", "r²SCAN relaxation in VASP, 128 runs (164 atoms): 824 to 10,440 s each on 16 vCPUs (AMD EPYC, Intel Xeon).", "HSE06 single point in VASP, 4 runs (164 atoms): 1,146 to 2,116 s each on 16 vCPUs (AMD EPYC)."]}